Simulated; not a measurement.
{"title": "On LiF(100), B(NMe₂)₃ hands one NMe₂ to one Li atom, and leaves with one of the surface's halogen atoms", "sort": "barrier of a ligand exchange", "process": "A model of a step in thermal atomic layer etching. Materials and reagents are varied systematically, so this pair needn't be a known or workable etch.", "equation": "F* + B(NMe₂)₃ → NMe₂* + BF(NMe₂)₂", "notation": "A star marks what is bound to the surface. Each gas is the one written molecule, though some would condense or form dimers, as those of Al and Ga do strongly. NMe₂ is dimethylamide.", "surface": "LiF(100). The reacting atom is one of the top Li atoms, chosen for its low coordination. It starts with 5 F as neighbours, of which no F is terminal. Only paths that hand the ligand to that atom were searched.", "series": [{"series": "On fluorides and fluorinated surfaces, B(NMe₂)₃ hands one NMe₂ to a metal atom, and leaves with one of the surface's halogen atoms", "what_changes": "the surface", "here": "LiF(100)"}, {"series": "On LiF(100), a reagent hands one NMe₂ to one Li atom, and leaves with one of the surface's halogen atoms", "what_changes": "the reagent", "here": "B(NMe₂)₃"}, {"series": "On LiF(100), M(NMe₂)₃ hands one NMe₂ to one Li atom, and leaves with one of the surface's halogen atoms", "what_changes": "the central atom M", "here": "B"}, {"series": "On LiF(100), BL₃ hands one L to one Li atom, and leaves with one of the surface's halogen atoms", "what_changes": "the ligand L", "here": "NMe₂"}], "method": {"slab": "The slab was cut from the crystal, at r²SCAN+rVV10's lattice, as a stoichiometric and nonpolar one whose ending the learned potential PET-MAD chose. Both its sides were relaxed in r²SCAN+rVV10 before its lowest atoms were held. For this record DFT relaxed all but the 60 held atoms of the slab's 150 (Li₇₅F₇₅), in a periodic cell of 11.58 by 11.58 Å at 118° (1.18 nm²) that is 27.5 Å high.", "dft": "Plane-wave PAW DFT, with a cutoff of 570 eV (around which the plane waves fade out), the Γ point alone, Gaussian smearing of 0.02 eV and a dipole correction. Each gas is one molecule in a box, at the same cutoff. Structures were converged on r²SCAN+rVV10's own forces, to 0.03 eV/Å unless a doubt says otherwise, by our optimiser, in which a learned potential only chooses the next point. Each energy is then a single point with a search for lower electronic states, magnetic ones included. The values in HSE06-D3(BJ), rev-vdW-DF2, RPBE and ωB97M-V are such single points on r²SCAN+rVV10's structures, and not those methods' own minima or saddles. RPBE has no dispersion term, so can put a state that dispersion binds, as it does a large adsorbed molecule, far too high.", "search": "Paths were searched with the potential PET-MAD (PET-MAD-S 1.6, learned from r²SCAN without spin), with D3(BJ) added. From 48 choices of reacting atoms it relaxed 203 poses with the bonds half made, tried to climb from 37 of them to saddles, and drove the bonds from 20 other starts, and found 29 paths, repeats included. The choices were of these sorts: B goes to a bridging F of the same Li atom; B goes to a bridging F that isn't bonded to that Li atom. 2 of the lowest paths were then tried in DFT. The record gives one that runs downhill from the gas if there is one, and otherwise the lowest, preferring those without side reactions. Each saddle has a negative curvature in DFT, and was followed down on both sides. A lower path, or another reaction altogether, may exist. Any barrier between the gas and the path's start wasn't searched for in DFT. Where a path's products lie above its saddle, it was ranked mostly by their energy in the potential. The potential also searched for deeper bound states, from about 30 starts in which the ligand had already passed. By the potential, none was deep enough for its rise to the products to exceed the path's largest.", "zero_point_terms": "They are harmonic, from the vibrations of 16 atoms at and around the reacting bonds, with all the others held. None is given for a value whose free molecule isn't wholly among those atoms.", "warnings": "The optimiser's points go through the program's interface for dynamics, which can warn of a trajectory's energy whenever the search jumps to an unrelated structure. A real change of electronic state at a given structure shows against its single point, and is then listed as a doubt."}, "known_errors": ["This sort missed our check against the temperatures at which chlorosilanes begin to exchange Cl for F on fluoride powders, which tests only an order. Over 14 cases, the path's highest point over the free reagent in r²SCAN+rVV10 put 16 of 22 like pairs (73%) in the measured order, where the mark was 75% and chance gives 50%. No other reagent or sort of surface was tested. Si(CH₃)₄, which doesn't react, lay above SiCl₄ on 5 of the 5 fluorides that have both values, where the mark was 5 of 6. No single step's measured barrier was found.", "A search with twice the effort and another seed led DFT to a highest saddle or a product over 0.1 eV lower in 8 of 28 repeated cases (by up to 1.19 eV), and to another sort of outcome in 3. On bare oxides alone, it found a lower one in 4 of 7. A finer k-mesh changed 14 cases' energies by 0.003 eV on average (0.4% of their mean size), and by at most 0.01.", "Molecules and crystals passed our check of the changes between like cases, against measured or tabulated enthalpies, which include the vibrations that these energies lack. r²SCAN+rVV10's mean errors, with their shares of the enthalpies' mean size, were 0.17 eV (5%) for 19 sublimations of halides, 0.10 eV (9%) for 13 gaseous dimers and adducts, 0.31 eV (33%) for 9 gas reactions that each exchange two to four F for Cl (half of it from InF₃ alone) and 0.33 eV (35%) for 4 reactions that form gaseous acetylacetonates. In the first two groups its values mostly lie above the enthalpies. On r²SCAN+rVV10's structures the four shares were 4, 8, 50 and 52% in HSE06-D3(BJ); 11, 10, 39 and 46% in rev-vdW-DF2; 43, 42, 41 and 53% in RPBE; 4, 5, 35 and 24% in ωB97M-V.", "Energies are electronic ones, extrapolated to no smearing, with no zero-point, thermal or entropy terms and no spin–orbit coupling. They hold for this slab and coverage, and the slab's size wasn't varied for this case."], "doubts": ["Some of these results are doubtful; see the notes after them."], "reacting_bonds": {"site_and_mechanism": "B goes to a bridging F of the same Li atom", "bonds_to_form": ["N170–Li52", "B151–F129"], "bonds_to_break": ["B151–N170"], "bonds_free_to_break_or_stay": ["F129–Li52"]}, "outcome": "One saddle was found on the path. The step's largest rise is from the path's start to the products apart.", "values": [{"quantity": "barrier", "definition": "The energy of the saddle less that of the path's start.", "eV": {"r²SCAN+rVV10": 2.92, "HSE06-D3(BJ)": 2.98, "rev-vdW-DF2": 2.83, "RPBE": 2.94, "ωB97M-V": 2.94}, "agreement": "The slab's 4 methods with dispersion span 0.15 eV, or 5% of r²SCAN+rVV10's value.", "zero_point_term_to_add_eV": {"r²SCAN+rVV10": -0.02}}, {"quantity": "saddle's energy from the gas", "definition": "The energy of the saddle less that of the reactants apart. It's negative where the saddle lies below the gas's level.", "eV": {"r²SCAN+rVV10": 2.37, "HSE06-D3(BJ)": 2.15, "rev-vdW-DF2": 2.4, "RPBE": 3.35, "ωB97M-V": 2.4}, "agreement": "The slab's 4 methods with dispersion agree on the sign, and span 0.25 eV, or 11% of r²SCAN+rVV10's value. RPBE, without dispersion, has the same sign as r²SCAN+rVV10."}, {"quantity": "reverse barrier", "definition": "The energy of the saddle less that of the path's end.", "eV": {"r²SCAN+rVV10": 0.08, "HSE06-D3(BJ)": 0.15, "rev-vdW-DF2": 0.1, "RPBE": 0.29, "ωB97M-V": 0.1}, "agreement": "The slab's 4 methods with dispersion span 0.07 eV.", "zero_point_term_to_add_eV": {"r²SCAN+rVV10": -0.03}}, {"quantity": "largest rise", "definition": "Each method's own largest rise from one state to a later one, between the reactants and the products, among the states that it calculated. In r²SCAN+rVV10 it's from the path's start to the products apart.", "eV": {"r²SCAN+rVV10": 3.75, "HSE06-D3(BJ)": 3.83, "rev-vdW-DF2": 3.48, "RPBE": 3.35, "ωB97M-V": 3.74}, "agreement": "The slab's 4 methods with dispersion span 0.35 eV, or 9% of r²SCAN+rVV10's value."}, {"quantity": "adsorption energy", "definition": "The energy of the path's start less that of the reactants apart. It's negative where the gas binds, before it reacts. Only places near the reacting sites were searched.", "eV": {"r²SCAN+rVV10": -0.55, "HSE06-D3(BJ)": -0.84, "rev-vdW-DF2": -0.43, "RPBE": 0.4, "ωB97M-V": -0.54}, "agreement": "The slab's 4 methods with dispersion agree on the sign, and span 0.41 eV, or 75% of r²SCAN+rVV10's value. RPBE, without dispersion, has the opposite sign to r²SCAN+rVV10."}, {"quantity": "reaction energy", "definition": "The energy of the products apart less that of the reactants apart. It's negative where the step releases energy. The surface after was relaxed from this path's end, and may not be in its lowest form.", "eV": {"r²SCAN+rVV10": 3.21, "HSE06-D3(BJ)": 2.99, "rev-vdW-DF2": 3.05, "RPBE": 2.75, "ωB97M-V": 3.19}, "agreement": "The slab's 4 methods with dispersion agree on the sign, and span 0.22 eV, or 7% of r²SCAN+rVV10's value. RPBE, without dispersion, has the same sign as r²SCAN+rVV10."}, {"quantity": "reaction energy before anything leaves", "definition": "The energy of the path's end less that of the reactants apart.", "eV": {"r²SCAN+rVV10": 2.3, "HSE06-D3(BJ)": 2.0, "rev-vdW-DF2": 2.3, "RPBE": 3.06, "ωB97M-V": 2.29}, "agreement": "The slab's 4 methods with dispersion agree on the sign, and span 0.30 eV, or 13% of r²SCAN+rVV10's value. RPBE, without dispersion, has the same sign as r²SCAN+rVV10."}, {"quantity": "desorption energy of what leaves", "definition": "The energy of the products apart less that of the path's end. It includes the surface's relaxation afterwards, and no barrier to it was searched for.", "eV": {"r²SCAN+rVV10": 0.91, "HSE06-D3(BJ)": 0.99, "rev-vdW-DF2": 0.75, "RPBE": -0.31, "ωB97M-V": 0.9}, "agreement": "The slab's 4 methods with dispersion agree on the sign, and span 0.24 eV, or 26% of r²SCAN+rVV10's value. RPBE, without dispersion, has the opposite sign to r²SCAN+rVV10."}, {"quantity": "reaction energy once the surface has settled", "definition": "The same equation's energy, with the surface after in the lowest form that a separate search found for the ligand on that atom. It was relaxed by DFT, at a cutoff of 570 eV throughout, and no path to it was calculated. This record's doubts don't cover that form.", "eV": {"r²SCAN+rVV10": 2.28, "rev-vdW-DF2": 2.28, "RPBE": 2.27, "HSE06-D3(BJ)": 2.12, "ωB97M-V": 2.26}, "agreement": "The slab's 4 methods with dispersion agree on the sign, and span 0.16 eV, or 7% of r²SCAN+rVV10's value. RPBE, without dispersion, has the same sign as r²SCAN+rVV10."}], "notes": ["Where two minima follow each other on the path, the saddle between them wasn't located. They can differ in conformation or in bonding.", "No rate is given, since the barrier or the vibrations that were calculated don't support one."], "states": {"about": "All of these are r²SCAN+rVV10's, unless a key names another method. An atom's number is its place in the cell, and a bonded neighbour is any atom within about 1.3 times the sum of the covalent radii, which at a saddle can be a mere contact. Energies count from the surface before the step, with any arriving gas far away. An imaginary wavenumber is from DFT's curvature along a direction that the optimiser's model gave, so its size is a lower limit. Stiff vibrations are the harmonic ones above 1300 cm⁻¹, of the atoms around the reacting bonds alone. A slab's gap and edges are those of the whole thin slab at its k-points, surface states and underside included, so they aren't the material's own. Where a molecule has no bound empty level, its LUMO is a state of its box. The dipole is the whole cell's, and is positive where its positive end is on top. A bond is called parted once it's over a fifth longer than at first, so its atoms can still be bonded neighbours.", "in_order": [{"state": "the surface before the step", "is": "a minimum", "lengths_Å": {"F129–Li52": 1.99}, "bonded_neighbours_Å": {"Li52": "F110 1.95, F129 1.99, F124 1.99, F122 1.99, F123 1.99", "F129": "Li52 1.99, Li62 1.99, Li61 1.99, Li58 1.99, Li60 2.00"}, "bader_charges_e": {"Li52": 0.92, "F129": -0.91}, "gap_eV": {"r²SCAN+rVV10": 7.77, "HSE06-D3(BJ)": 8.75}, "band_edges_from_the_vacuum_eV": {"r²SCAN+rVV10": {"highest_filled": -8.18, "lowest_empty": -0.41}, "HSE06-D3(BJ)": {"highest_filled": -9.27, "lowest_empty": -0.53}}, "dipole_e_Å": -0.02}, {"state": "the arriving gas", "is": "a molecule of BC₆H₁₈N₃", "lengths_Å": {"B151–N170": 1.44}, "stiff_vibrations_per_cm": [1409, 1425], "bonded_neighbours_Å": {"B151": "N161 1.44, N170 1.44, N152 1.44", "N170": "B151 1.44, C171 1.44, C172 1.44"}, "bader_charges_e": {"B151": 2.28, "N170": -1.51}, "homo_lumo_gap_eV": {"r²SCAN+rVV10": 4.55, "HSE06-D3(BJ)": 4.91}}, {"state": "the path's start", "is": "a minimum", "energy_eV": -0.55, "lengths_Å": {"N170–Li52": 3.63, "B151–F129": 3.67, "B151–N170": 1.44, "F129–Li52": 1.98}, "stiff_vibrations_per_cm": [1399, 1416], "bonded_neighbours_Å": {"Li52": "F110 1.97, F123 1.98, F129 1.98, F124 2.00, F122 2.00", "F129": "Li52 1.98, Li58 1.98, Li60 1.99, Li61 1.99, Li62 1.99", "B151": "N161 1.44, N170 1.44, N152 1.44", "N170": "B151 1.44, C171 1.44, C172 1.44"}, "bader_charges_e": {"Li52": 0.92, "F129": -0.91, "B151": 2.28, "N170": -1.51, "sum over the atoms from the gas": -0.01}, "gap_eV": {"r²SCAN+rVV10": 4.18, "HSE06-D3(BJ)": 4.66}, "dipole_e_Å": 0.05}, {"state": "intermediate 1", "is": "a minimum", "energy_eV": -0.54, "lengths_Å": {"N170–Li52": 3.4, "B151–F129": 3.66, "B151–N170": 1.44, "F129–Li52": 1.99}}, {"state": "the saddle", "is": "a saddle", "energy_eV": 2.37, "lengths_Å": {"N170–Li52": 1.95, "B151–F129": 1.42, "B151–N170": 2.91, "F129–Li52": 2.33}, "angles_deg": {"B151–N170–Li52": 71, "F129–Li52–N170": 91, "N170–B151–F129": 83, "Li52–F129–B151": 99}, "imaginary_wavenumber_per_cm": 120, "stiff_vibrations_per_cm": [1477], "bonded_neighbours_Å": {"Li52": "F124 1.90, F122 2.03, F123 2.13, F129 2.33, N170 1.95", "F129": "B151 1.42, Li58 2.22, Li52 2.33, Li61 2.41, Li62 2.48", "B151": "N161 1.40, N152 1.46, F129 1.42", "N170": "C172 1.44, C171 1.44, Li52 1.95, Li74 2.43"}, "bader_charges_e": {"Li52": 0.91, "F129": -0.91, "B151": 2.32, "N170": -1.23}, "gap_eV": {"r²SCAN+rVV10": 2.66, "HSE06-D3(BJ)": 3.08}, "dipole_e_Å": -0.03, "other_bonds_since_the_reactants": "Li62–N152 and Li74–N170 formed, and Li52–F110, Li60–F129, Li61–F129, Li62–F129 and Li74–F119 parted"}, {"state": "the path's end", "is": "a minimum", "energy_eV": 2.3, "lengths_Å": {"N170–Li52": 1.98, "B151–F129": 1.4, "B151–N170": 3.73, "F129–Li52": 2.53}, "stiff_vibrations_per_cm": [1519], "bonded_neighbours_Å": {"Li52": "F124 1.86, F122 1.96, F123 2.29, N170 1.98", "F129": "B151 1.40, Li58 2.31, Li61 2.39, Li62 2.49", "B151": "N161 1.39, N152 1.45, F129 1.40", "N170": "C172 1.44, C171 1.44, Li52 1.98, Li74 2.11"}, "bader_charges_e": {"Li52": 0.91, "F129": -0.89, "B151": 2.35, "N170": -1.26}, "gap_eV": {"r²SCAN+rVV10": 2.55, "HSE06-D3(BJ)": 3.02}, "dipole_e_Å": 0.03, "other_bonds_since_the_reactants": "Li62–N152 and Li74–N170 formed, and Li52–F110, Li60–F129, Li62–F129 and Li74–F119 parted"}, {"state": "the surface after the step", "is": "a minimum", "lengths_Å": {"N170–Li52": 1.9}, "bonded_neighbours_Å": {"Li52": "F124 1.86, F122 1.89, N170 1.90", "N170": "C172 1.44, C171 1.44, Li52 1.90, Li74 2.01"}, "bader_charges_e": {"Li52": 0.9, "N170": -1.3}, "gap_eV": {"r²SCAN+rVV10": 2.26, "HSE06-D3(BJ)": 2.96}, "band_edges_from_the_vacuum_eV": {"r²SCAN+rVV10": {"highest_filled": -3.66, "lowest_empty": -1.4}, "HSE06-D3(BJ)": {"highest_filled": -4.29, "lowest_empty": -1.34}}, "dipole_e_Å": -0.56, "other_bonds_since_the_reactants": "Li74–N170 formed, and Li52–F110, Li52–F123 and Li74–F122 parted"}, {"state": "the leaving gas", "is": "a molecule of BC₄H₁₂N₂F", "lengths_Å": {"B151–F129": 1.36}, "stiff_vibrations_per_cm": [1367, 1497], "bonded_neighbours_Å": {"F129": "B151 1.36", "B151": "F129 1.36, N161 1.42, N152 1.42"}, "bader_charges_e": {"F129": -0.86, "B151": 2.35}, "homo_lumo_gap_eV": {"r²SCAN+rVV10": 4.84, "HSE06-D3(BJ)": 5.2}}]}, "structures": {"about": "Positions in Å of the reacting groups and the atoms that hold them, with the vacuum along +z. The minima and saddles are r²SCAN+rVV10's. The slab is periodic in its plane, so two bonded atoms may be printed a cell apart.", "the path's start": "Li52 5.79 5.79 13.94; Li58 5.11 8.52 13.92; Li60 4.09 6.81 11.99; Li61 2.39 7.83 13.94; Li62 3.07 5.11 13.96; Li74 8.52 6.48 13.92; F110 5.80 5.79 11.98; F122 6.82 7.50 13.98; F123 4.78 4.09 13.97; F124 7.50 4.77 13.98; F129 4.10 6.81 13.98; B151 4.20 5.60 17.44; N152 3.23 4.54 17.33; C153 3.54 3.20 16.88; C154 1.89 4.63 17.87; H155 4.51 3.19 16.37; H156 2.77 2.86 16.17; H157 3.57 2.47 17.70; H158 1.74 5.59 18.36; H159 1.72 3.84 18.61; H160 1.13 4.52 17.08; N161 3.77 6.97 17.46; C162 4.48 8.01 18.17; C163 2.59 7.47 16.80; H164 5.29 7.58 18.75; H165 3.80 8.52 18.87; H166 4.89 8.77 17.50; H167 2.84 8.33 16.16; H168 1.83 7.82 17.51; H169 2.14 6.69 16.18; N170 5.61 5.29 17.54; C171 6.14 4.14 18.23; C172 6.64 6.15 17.01; H173 5.34 3.59 18.72; H174 6.85 4.46 19.00; H175 6.67 3.46 17.56; H176 6.21 6.96 16.43; H177 7.27 6.59 17.81; H178 7.31 5.58 16.36", "the saddle": "Li52 6.09 5.73 14.45; Li58 5.21 8.63 13.92; Li60 4.12 6.78 11.82; Li61 2.22 7.93 13.94; Li62 3.04 4.93 14.17; Li74 8.37 6.44 14.37; F110 5.76 5.81 11.94; F122 6.76 7.56 13.88; F123 4.80 4.11 13.98; F124 7.55 4.67 13.88; F129 4.18 6.97 14.97; B151 3.96 6.51 16.30; N152 3.37 5.17 16.37; C153 4.14 4.01 16.81; C154 2.01 5.12 16.93; H155 5.15 4.08 16.43; H156 3.67 3.10 16.44; H157 4.18 3.94 17.91; H158 1.45 6.01 16.65; H159 2.00 5.03 18.02; H160 1.49 4.25 16.52; N161 3.91 7.48 17.30; C162 3.76 7.11 18.69; C163 4.07 8.91 17.12; H164 3.82 6.03 18.80; H165 2.80 7.46 19.09; H166 4.56 7.55 19.28; H167 4.98 9.26 17.61; H168 3.22 9.43 17.56; H169 4.11 9.17 16.06; N170 6.84 6.08 16.22; C171 7.41 5.02 17.02; C172 7.05 7.32 16.91; H173 7.35 4.05 16.50; H174 6.93 4.89 18.01; H175 8.49 5.19 17.24; H176 6.66 8.16 16.33; H177 6.56 7.37 17.91; H178 8.12 7.53 17.11", "the path's end": "Li52 6.24 5.77 14.57; Li58 5.20 8.66 13.91; Li60 4.13 6.78 11.82; Li61 2.22 7.94 13.91; Li62 3.04 4.92 14.16; Li74 8.49 6.44 14.49; F110 5.76 5.81 11.93; F122 6.72 7.56 13.92; F123 4.79 4.10 14.01; F124 7.56 4.66 13.87; F129 4.08 7.00 15.06; B151 3.62 6.59 16.32; N152 3.22 5.20 16.40; C153 4.25 4.27 16.89; C154 1.90 4.87 16.92; H155 5.24 4.60 16.57; H156 4.07 3.26 16.50; H157 4.24 4.21 17.99; H158 1.18 5.63 16.62; H159 1.87 4.76 18.01; H160 1.57 3.91 16.49; N161 3.55 7.56 17.31; C162 3.28 7.23 18.70; C163 3.88 8.97 17.13; H164 3.19 6.15 18.83; H165 2.36 7.71 19.04; H166 4.11 7.58 19.32; H167 4.81 9.21 17.64; H168 3.08 9.59 17.56; H169 3.96 9.21 16.07; N170 7.32 6.08 16.20; C171 7.85 5.01 17.00; C172 7.13 7.23 17.05; H173 8.00 4.11 16.40; H174 7.19 4.71 17.85; H175 8.82 5.26 17.48; H176 6.74 8.08 16.47; H177 6.41 7.06 17.88; H178 8.06 7.57 17.54"}, "notes_on_the_results": {"doubts": ["The highest saddle lies 0.8 eV above the top of the potential's best path. Either the potential is that far off here, or DFT has lost a lower route.", "The potential also found a route to the products apart with no saddle, whose top it puts at +1.6 eV, so the gas may be able to leave without crossing this one.", "By the surface after the step, Li52 has lost 2 further bonds and risen 1.0 Å. So this path also pulls that atom from its site, and says little about the step at a more open one.", "At the saddle none of the step's own bonds is clearly forming or breaking: each is either well beyond a bond's length or little changed by the unstable mode, in which N170 moves most. So it's either a very loose saddle or that of another motion on the way, such as a group's turning. Values that rest on it are this path's, and a better path may lie lower.", "This path leaves the surface 0.93 eV above its lowest form, so its reaction energy, and any rise to its products, overstate what the exchange has to cost."]}, "run_times": ["search for a molecule's low forms with the learned potential OrbMol-v2, 2 runs (20 to 28 atoms): 65 to 109 s each on 8 vCPUs (AMD EPYC).", "search for the step's paths with the learned potential PET-MAD and D3(BJ) (178 atoms): 8,434 s on 16 vCPUs (Intel Xeon).", "r²SCAN+rVV10 relaxation, with the learned potential PET-MAD choosing the steps, 8 runs (150 to 178 atoms): 31 to 367 s each on 16 vCPUs (AMD EPYC, AMD EPYC 9755, Intel Xeon).", "r²SCAN+rVV10 single point, with a search for lower electronic states, 12 runs (150 to 178 atoms): 37 to 159 s each on 16 vCPUs (AMD EPYC, AMD EPYC 9755, Intel Xeon).", "r²SCAN+rVV10 relaxation of a molecule in the DFT code, with the learned potential PET-MAD choosing the steps, 3 runs (20 to 28 atoms): 69 to 80 s each on 8 vCPUs (AMD EPYC, AMD EPYC 9755, Intel Xeon).", "r²SCAN+rVV10 single point of a molecule in the DFT code, with a search for lower electronic states, 4 runs (20 to 28 atoms): 45 to 111 s each on 8 vCPUs (AMD EPYC 9755).", "r²SCAN+rVV10 search for saddles and their ends in the DFT code, with the learned potential PET-MAD choosing the steps (178 atoms): 3,764 s on 16 vCPUs (AMD EPYC).", "rev-vdW-DF2 single point of a molecule in the DFT code, with a search for lower electronic states, 3 runs (20 to 28 atoms): 40 to 95 s each on 8 vCPUs (AMD EPYC, AMD EPYC 9755).", "RPBE single point of a molecule in the DFT code, with a search for lower electronic states, 3 runs (20 to 28 atoms): 29 to 37 s each on 8 vCPUs (AMD EPYC 9755, Intel Xeon).", "HSE06-D3(BJ) single point of a molecule in the DFT code, with a search for lower electronic states, 4 runs (20 to 28 atoms): 11 to 13 s each on one H100.", "ωB97M-V single point of a molecule in the DFT code, with a search for lower electronic states, 4 runs (20 to 28 atoms): 15 to 21 s each on one H100.", "rev-vdW-DF2 single point, with a search for lower electronic states, 2 runs (150 to 158 atoms): 28 to 34 s each on 16 vCPUs (AMD EPYC).", "RPBE single point, with a search for lower electronic states, 2 runs (150 to 158 atoms): 17 to 39 s each on 16 vCPUs (AMD EPYC, AMD EPYC 9755).", "HSE06-D3(BJ) single point, with a search for lower electronic states (150 atoms): 21 s on one H200.", "ωB97M-V single point, with a search for lower electronic states (150 atoms): 25 s on one H200.", "rev-vdW-DF2 single points on 4 structures in the DFT code, with a search for lower electronic states (178 atoms): 190 s on 16 vCPUs (AMD EPYC).", "RPBE single points on 4 structures in the DFT code, with a search for lower electronic states (178 atoms): 176 s on 16 vCPUs (AMD EPYC 9755).", "HSE06-D3(BJ) single points on 4 structures in the DFT code, with a search for lower electronic states (178 atoms): 80 s on one H100.", "ωB97M-V single points on 4 structures in the DFT code, with a search for lower electronic states (178 atoms): 104 s on one H100.", "r²SCAN+rVV10 force constants by finite differences in the DFT code, 5 runs (150 to 178 atoms): 1,099 to 4,291 s each on 16 vCPUs (AMD EPYC, Intel Xeon, Intel Xeon 6975P-C).", "r²SCAN+rVV10 force constants by finite differences in the DFT code, 2 runs (20 to 28 atoms): 142 to 344 s each on 8 vCPUs (AMD EPYC).", "search for bound states with the learned potential PET-MAD and D3(BJ) (178 atoms): 486 s on 16 vCPUs (AMD EPYC).", "search for low forms with the learned potential PET-MAD and D3(BJ) (158 atoms): 1,585 s on 16 vCPUs (AMD EPYC).", "HSE06-D3(BJ) single point, with a search for lower electronic states (158 atoms): 17 s on one H100.", "ωB97M-V single point, with a search for lower electronic states (158 atoms): 22 s on one H100.", "r²SCAN+rVV10 relaxation of a molecule in the DFT code, with the learned potential OrbMol-v2 choosing the steps, 2 runs (20 to 28 atoms): 64 to 152 s each on 16 vCPUs (Intel Xeon).", "r²SCAN+rVV10 single point of a molecule in the DFT code, with a search for lower electronic states (28 atoms): 114 s on 16 vCPUs (Intel Xeon).", "rev-vdW-DF2 single point of a molecule in the DFT code, with a search for lower electronic states (28 atoms): 39 s on 16 vCPUs (AMD EPYC).", "RPBE single point of a molecule in the DFT code, with a search for lower electronic states (28 atoms): 28 s on 16 vCPUs (AMD EPYC 9755)."]}